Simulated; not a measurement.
{"formula": "Fr2LuInI6", "space_group": "Fm-3m", "property": "relaxed structure and formation energy", "method": {"name": "r²SCAN+rVV10", "program": "our DFT code", "known_error": "On compounds with a large volume per atom in our tests, it missed measured formation enthalpies by 0.06 eV per atom and volumes by 1.7% on average."}, "notes": ["A learned potential took the relaxation's first steps, and DFT finished it. No distortion of lower symmetry was looked for, except any that an order of spins or orbitals brings, so the crystal may be unstable against one.", "The values with spin–orbit coupling rest on a further run, with no atom moved. All the others leave it out. In our tests on six compounds, our DFT code and VASP differed by 0.01 eV per atom on average in the coupling's effect on the formation energy.", "The hull is built from a list of measured and predicted phases of these elements, in the same method. Most of those were relaxed by a learned potential and then loosely by DFT, which in a few left the potential's cell as it was.", "Our list of phases has no other structure of this formula, so none was compared.", "Nearly all the compounds of Fr from which the hull is built are copies of like elements' compounds, so a missing competing phase is likelier than usual.", "Francium has no stable isotope, so this crystal is radioactive.", "The gap of a halide in r²SCAN+rVV10 is typically 25 to 35% too narrow, by our tests."], "structure": {"cell": {"a": 12.407}, "sites": [["Fr", "8c", 0.25, 0.25, 0.25], ["Lu", "4a", 0, 0, 0], ["In", "4b", 0.5, 0.5, 0.5], ["I", "24e", 0.2377, 0, 0]], "relaxed_in": "r²SCAN+rVV10", "before_relaxation": {"source": "a guess, made by putting other elements into another crystal's structure, with its cell estimated from like compounds, by learned potentials and a fit to DFT's volumes", "space_group": "Fm-3m", "cell": {"a": 12.592}, "sites": [["Fr", "8c", 0.25, 0.25, 0.25], ["Lu", "4a", 0, 0, 0], ["In", "4b", 0.5, 0.5, 0.5], ["I", "24e", 0.2377, 0, 0]]}}, "values": {"formation_energy_eV_per_atom": -1.41, "energy_above_hull_meV_per_atom": 43, "band_gap_eV": 2.62, "gap_is_direct": true, "least_direct_gap_eV": 2.62, "density_g_per_cm3": 5.21, "volume_Å3_per_atom": 47.75, "magnetic_order": "none", "formation_energy_with_spin_orbit_eV_per_atom": -1.393, "band_gap_with_spin_orbit_eV": 2.54, "least_direct_gap_with_spin_orbit_eV": 2.54, "dimensions_of_bonding": 3, "is_polar": false, "nearest_neighbours_Å": {"Lu–I": 2.95, "In–I": 3.25, "Fr–I": 4.39}, "neighbours": {"Fr": "12 I at 4.39 Å [FrI₁₂ cuboctahedron]", "Lu": "6 I at 2.95 Å [LuI₆ octahedron]", "In": "6 I at 3.25 Å [InI₆ octahedron]", "I": "1 Lu at 2.95 Å, 1 In at 3.25 Å and 4 Fr at 4.39 Å"}, "lowest_mixture_of_other_formulas": [{"formula": "Fr3Lu2I9", "space_group": "P6_3/mmc", "share_of_atoms": 0.467, "formation_energy_eV_per_atom": -1.672, "structure_is_by_analogy": true}, {"formula": "Fr3LuI6", "space_group": "P4_2/m", "share_of_atoms": 0.333, "formation_energy_eV_per_atom": -1.703, "structure_is_by_analogy": true}, {"formula": "InI", "space_group": "Cmcm", "share_of_atoms": 0.2, "formation_energy_eV_per_atom": -0.522, "structure_is_from": "the Materials Project"}], "energy_above_that_mixture_meV_per_atom": 43}, "notes_on_the_results": {"notes": ["Through its 6 I, Lu shares corners with 6 In. Through its 6 I, In shares corners with 6 Lu. That count leaves out Fr.", "The formation energy is relative to bcc Fr (a calculated form, as the solid has never been made), hcp Lu (ferromagnetic in r²SCAN+rVV10, unlike the real metal; the moments lower that metal by about 25 meV per Lu atom), fcc In and solid I₂.", "The relaxed crystal is itself among the listed phases, one built by analogy with a form of Cs₂YInI₆.", "No moments survive from a start with parallel spins.", "The band gap is direct, at L."]}, "run_times": {"relaxation_and_ground_state": ["The learned potential PET-MAD, first guess at the structure, which DFT may not use (10 atoms): 12 s on 4 vCPUs (AMD EPYC).", "Our DFT code, r²SCAN+rVV10 single point, 2 runs (10 atoms): 40 s (16 k-points) and 83 s (3×3×3 k-mesh, spin-polarised) on 4 vCPUs (Intel Xeon).", "Our DFT code, r²SCAN+rVV10 relaxation (10 atoms, 3×3×3 k-mesh, 6 steps): 3.0 min on 4 vCPUs (Intel Xeon).", "Our DFT code, r²SCAN+rVV10 relaxation (10 atoms, 5×5×5 k-mesh, 2 steps): 20 s on 16 vCPUs (Intel Xeon).", "Our DFT code, r²SCAN+rVV10 single point with band energies, 2 runs (10 atoms, 3×3×3 k-mesh): 47 s (bands at 12 k-points) and 62 s (bands at 22 k-points) on 4 vCPUs (Intel Xeon).", "Our DFT code, r²SCAN+rVV10+SOC single point with band energies (10 atoms, 16 k-points, bands at 8 k-points): 84 s on 16 vCPUs (Intel Xeon).", "Together these used 56 vCPU-minutes."]}}